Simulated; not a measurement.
{"formula": "GdCu2Sn2", "space_group": "P4/nmm", "property": "magnetic ground state among collinear orders", "method": {"name": "r²SCAN", "program": "dft", "known_error": "On compounds whose moments are Gd's in our tests, it told rightly whether a magnet has a net moment or is an antiferromagnet in 74 of 88, and gave a net moment to 14 of the 68 antiferromagnets. Its competing phases and elements may have used one too. Put on one zero, their energies agreed within 0.13 meV per atom in nine of ten, but about one magnetic run in fifty ended in another state."}, "notes": ["The moments are spins alone, and a site's is that within a sphere whose radius is about 0.4 of its atom's shortest bond.", "The values with spin–orbit coupling rest on a further run, with no atom moved and the spins started along c. All the others leave it out.", "A real form can lie above another if it is made at high pressure or temperature. DFT can also misrank two forms, as r²SCAN puts rutile above anatase, and hcp Co above bcc.", "r²SCAN puts grey tin, the reference for Sn, about 0.1 eV per atom too far below white tin, the metal (against the real difference in Mehl et al., arXiv:2010.07168). So a metal's formation energy can be about 0.1 eV too high for each Sn atom, as our fit to measured intermetallics also finds, with a wide scatter. That changes its energy above the hull only where elemental Sn is a competing phase.", "r²SCAN can choose the wrong magnetic order in a metal."], "caution": "Some of these results are doubtful; see the notes after them.", "structure": {"origin_choice": 2, "cell": {"a": 4.382, "c": 10.632}, "sites": [["Gd", "2c", 0.25, 0.25, 0.2373], ["Cu", "2a", 0.75, 0.25, 0], ["Cu", "2c", 0.25, 0.25, 0.6376], ["Sn", "2b", 0.75, 0.25, 0.5], ["Sn", "2c", 0.25, 0.25, 0.8717]], "relaxed_in": "r²SCAN", "starting_structure": "a calculated one from the Materials Project"}, "values": {"magnetic_order": "antiferromagnetic", "kind_of_order_is_decided_in_this_method": true, "net_moment_μB_per_formula_unit": 0.0, "site_moments_μB": {"Gd": [7.15, -7.15]}, "with_spin_orbit": {"sizes_of_spin_moments_μB": {"Gd": 7.12}}, "without_it_on_the_same_k_points": {"sizes_of_spin_moments_μB": {"Gd": 7.15}}, "list_of_orders": [{"order": "the ground state's order (spins opposed in none of the Gd–Gd pairs at 4.38 Å, all at 5.92 Å and all at 6.39 Å)", "energy_meV_per_magnetic_atom": -11.2}, {"order": "spins opposed in none of the Gd–Gd pairs at 4.38 Å, none at 5.92 Å and all at 6.39 Å", "energy_meV_per_magnetic_atom": -3.7}, {"order": "spins opposed in half of the Gd–Gd pairs at 4.38 Å, half at 5.92 Å and half at 6.39 Å", "energy_meV_per_magnetic_atom": -2.7}, {"order": "spins opposed in none of the Gd–Gd pairs at 4.38 Å, all at 5.92 Å and none at 6.39 Å", "energy_meV_per_magnetic_atom": -1.4}, {"order": "parallel spins", "energy_meV_per_magnetic_atom": 0}, {"order": "spins opposed in all of the Gd–Gd pairs at 4.38 Å, half at 5.92 Å and half at 6.39 Å", "energy_meV_per_magnetic_atom": 0.8}]}, "ground_state": {"method": "r²SCAN", "program": "dft", "energy_above_hull_meV_per_atom": 20}, "notes_on_the_results": {"notes": ["By their coarse meshes of k-points, the list's energies can be several meV off.", "Another structure of this formula, one built by analogy with a form of GdCu₂Ge₂, in space group C2/m, lies 18 meV per atom below the crystal.", "Spins are parallel out to 4.38 Å, and opposed in all of the Gd–Gd pairs at 5.92 Å and in none at 6.20 Å. The spins form alternating (001) layers, 5.0 to 5.6 Å apart.", "This is the lowest state found from six collinear starts. The list's distances and energies, per Gd, are from rougher runs with fewer k-points, on the structure relaxed from parallel spins. With the full k-points, and relaxed only where that promised a gain, this state lies 11.5 meV per Gd below parallel spins. Relaxing this order promised next to no gain, so its structure is the one to which the parallel start relaxed."]}}